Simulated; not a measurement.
{"formula": "ScNiSb", "space_group": "F-43m", "property": "Seebeck coefficient against doping and temperature", "of": {"carriers": "electrons"}, "method": {"name": "Boltzmann equation at a constant relaxation time, on HSE06's bands with spin–orbit coupling, as our own script fitted them to its levels and r²SCAN's", "program": "The DFT code and BoltzTraP2 26.3.1", "known_error": "In our tests on 16 doped crystals with gaps under 1 eV in r²SCAN, it missed 66 measured coefficients by 20 μV/K in the median, and nine in ten by under 70."}, "notes": ["BoltzTraP2 interpolated the bands from 174 k-points that symmetry leaves distinct, and misses further points near the edges by about 1 meV.", "In an intermetallic compound of a transition metal, HSE06 can make the gap far too wide.", "The undoped values hang on the gap, and the coefficient above all on the assumption that electrons and holes have the same relaxation time. At 300 K they hold only for a perfect crystal, since a real one's defects can outnumber so few carriers.", "Each mass is that of one parabolic band with as many electrons and the same conductivity or Seebeck coefficient. Those are of the electrons alone, and count the undoped crystal's own among them.", "While one sign of carrier conducts, the coefficient depends on how the relaxation time changes with energy, and not on its length. The second set of values has scattering in proportion to the density of states, which in doped crystals missed measurements by more, nearly always falling short, and sometimes had the wrong sign.", "The highest power factor is sought among the dopings of 10¹⁷ to 10²¹ per cm³ that give the coefficient the carriers' own sign, and leave the Fermi level within 0.5 eV of the gap.", "Doping only moves the Fermi level in the static crystal's bands, which is crude at 10²¹ per cm³. Phonon drag and polarons are left out, and whether the crystal can be so doped or so heated isn't calculated."], "caution": "Some of these results are doubtful; see the notes after them.", "structure": {"cell": {"a": 6.077}, "sites": [["Sc", "4a", 0, 0, 0], ["Ni", "4c", 0.25, 0.25, 0.25], ["Sb", "4b", 0.5, 0.5, 0.5]], "relaxed_in": "r²SCAN", "starting_structure": "a calculated one from the Materials Project"}, "values": {"net_doping_per_cm3": [1e+18, 1e+19, 1e+20, 1e+21], "seebeck_coefficient_microvolt_per_K": {"300 K": [-580, -385, -194, -53], "600 K": [-30, -353, -270, -98], "900 K": [11, -71, -283, -134]}, "seebeck_coefficient_with_scattering_by_density_of_states_microvolt_per_K": {"300 K": [-530, -348, -162, -38], "600 K": [225, -128, -232, -74], "900 K": [168, 127, -188, -103]}, "conductivity_over_relaxation_time_1e18_per_ohm_m_s": {"300 K": [0.047, 0.47, 4.8, 48], "600 K": [0.35, 0.58, 4.8, 47], "900 K": [2.0, 2.0, 5.1, 47]}, "undoped_seebeck_coefficient_microvolt_per_K": {"300 K": 105, "600 K": 37, "900 K": 20}, "undoped_seebeck_coefficient_with_scattering_by_density_of_states_microvolt_per_K": {"300 K": 496, "600 K": 253, "900 K": 172}, "undoped_conductivity_over_relaxation_time_1e18_per_ohm_m_s": {"300 K": 0.0043, "600 K": 0.36, "900 K": 2.0}, "undoped_carriers_of_each_sign_per_cm3": {"300 K": 3.5e+16, "600 K": 3.1e+18, "900 K": 1.8e+19}, "fermi_level_above_the_conduction_band_bottom_eV": {"300 K": [-0.11, -0.05, 0.02, 0.19], "600 K": [-0.21, -0.15, -0.03, 0.18], "900 K": [-0.23, -0.21, -0.09, 0.16]}, "conductivity_mass_in_electron_masses": {"300 K": [0.6, 0.6, 0.59, 0.59], "600 K": [0.59, 0.59, 0.59, 0.59], "900 K": [0.59, 0.59, 0.59, 0.6]}, "seebeck_mass_in_electron_masses": {"300 K": [2.0, 2.0, 2.0, 1.8], "600 K": [1.9, 1.9, 1.9, 1.8], "900 K": [1.8, 1.8, 1.8, 1.7]}, "highest_power_factor_over_relaxation_time_1e10_W_per_m_K2_s": {"300 K": 19, "600 K": 50, "900 K": 84}, "doping_at_that_power_factor_per_cm3": {"300 K": 2e+20, "600 K": 5e+20, "900 K": 9e+20}, "seebeck_coefficient_at_that_power_factor_microvolt_per_K": {"300 K": -140, "600 K": -144, "900 K": -145}, "gap_of_these_bands_eV": 0.35}, "ground_state": {"method": "r²SCAN", "program": "dft", "energy_above_hull_meV_per_atom": 0, "magnetic_order": "none"}, "notes_on_the_results": {"notes": ["The bands are r²SCAN's, corrected by a fit to HSE06's own levels at 58 k-points. Near the edges the fit misses a point that is left out of it by about 4 meV, on average.", "The bands have a gap of 0.35 eV, against a gap of 0.33 eV in r²SCAN with spin–orbit coupling.", "Within 0.3 eV of their bottom, the conduction bands have minima at X (3 valleys). Valleys with a barrier of under 15 meV between them count as one.", "The undoped crystal's own electrons and holes change the coefficient by 10 μV/K or more up to 10¹⁹ per cm³ at 600 K and up to 10²⁰ at 900 K, and the second set's often at heavier doping and lower temperature too. Those values, of which some even have their sign reversed, hang on the gap, and on giving electrons and holes the same relaxation time.", "The remaining notes are on the crystal's structure and ground state.", "Without spin–orbit coupling, a narrow gap in r²SCAN of a compound of Sb, Te, Hg or Tl can be too wide as well as too narrow."]}, "run_times": {"this_property": ["r²SCAN+SOC single point with band energies, 6 runs (3 atoms, 7×7×7 k-mesh): from 8 s (bands at 10 k-points) to 22 s (bands at 90 k-points) on 4 vCPUs (AMD EPYC), summing to 82 s.", "Gaussian-process model of a hybrid's correction to the bands, 3 runs: 1 s each on 4 vCPUs (Intel Xeon), summing to 3 s.", "HSE06+SOC single point with band energies, 2 runs (3 atoms, 5×5×5 k-mesh, light settings): 49 s (bands at 20 k-points) and 52 s (bands at 28 k-points) on 16 vCPUs (AMD EPYC).", "BoltzTraP2, band interpolation and Boltzmann transport (3 atoms, 8 bands, 174 irreducible k-points): 19 s on 4 vCPUs (Intel Xeon).", "BoltzTraP2, band interpolation and search for valleys (3 atoms, 8 bands, 174 irreducible k-points): 30 s on 4 vCPUs (Intel Xeon).", "Together these used 36 vCPU-minutes."]}}